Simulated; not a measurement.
{"formula": "Sr3Cu2TaO9", "space_group": "P-3m1", "property": "Bader charges", "method": {"name": "r²SCAN, with Bader's analysis of the density", "program": "our DFT code", "known_error": "In our tests on over 100 crystals, our DFT code's and VASP's mean charges of an element differed by 0.01 e in the median, and by about 0.3 e at most, in perchlorates, where our DFT code's match a calculation with all the electrons."}, "notes": ["Sites are numbered by element in the order of the structure's list, and are given only where an element's atoms differ by 0.05 e or more.", "A Bader charge is not an oxidation state: in a salt it's usually smaller, and in an alloy it also counts how the atoms share the space.", "Our own script averages the atoms' charges, and gives any maximum of the density on a bond between two like atoms of a non-metal or metalloid to those atoms.", "Electrons between the atoms, as in an electride, count as an atom's unless the density has a maximum there.", "The values leave out spin–orbit coupling.", "The remaining notes are on the crystal's structure and ground state.", "Without a U, r²SCAN can turn an insulating oxide or halide with moments into a metal.", "r²SCAN can give a metal moments that are too large, or that the real one lacks, and can choose the wrong order."], "structure": {"cell": {"a": 5.504, "c": 6.756}, "sites": [["Sr", "1a", 0, 0, 0], ["Sr", "2d", "1/3", "2/3", 0.3143], ["Cu", "2d", "1/3", "2/3", 0.8376], ["Ta", "1b", 0, 0, 0.5], ["O", "3e", 0.5, 0, 0], ["O", "6i", 0.1674, 0.8326, 0.6686]], "relaxed_in": "r²SCAN", "starting_structure": "a calculated one from the Alexandria database"}, "values": {"mean_charges_e": {"Sr": 1.64, "Cu": 1.46, "Ta": 2.92, "O": -1.19}, "charges_of_unlike_sites_e": {"O1": -1.1, "O2": -1.24}, "mean_basin_volumes_Å3": {"Sr": 15.4, "Cu": 7.1, "Ta": 8.7, "O": 12.0}}, "ground_state": {"method": "r²SCAN", "program": "our DFT code", "energy_above_hull_meV_per_atom": 73, "magnetic_order": "antiferromagnetic"}, "run_times": {"this_property": ["Our DFT code, r²SCAN single point with Bader charges (30 atoms, 243 k-points, spin-polarised): 75 s on 16 vCPUs (Intel Xeon)."]}}